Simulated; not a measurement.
{"formula": "C4H6O6", "space_group": "P2_1", "property": "spin–orbit splittings at the band edges", "method": {"name": "r²SCAN with spin–orbit coupling", "program": "dft", "known_error": "In our tests on 11 semiconductors with no atom heavier than tellurium, r²SCAN's split-off energies were typically 5% under the measured ones (in Carrier and Wei, arXiv:cond-mat/0403409), while its gaps are usually too narrow, and its spin splittings have had only one test against measurement (Sakano et al., arXiv:1205.3005)."}, "notes": ["The bands, and so the gap, were made self-consistent with spin–orbit coupling, with no atom moved.", "Coordinates of k are in the reciprocal axes of the conventional cell.", "The remaining notes are on the crystal's structure and ground state.", "In a crystal of molecules, the gap in r²SCAN+rVV10 was typically 35 to 45% narrower than by G₀W₀ in our tests."], "caution": "The crystal's structure or ground state is in some doubt; see the notes after the results.", "values": {"r²SCAN_gap_without_the_coupling_eV": 4.76, "r²SCAN_gap_with_the_coupling_eV": 4.76, "valence_top_at": "near k = (0.46, 0, −0.54)", "conduction_bottom_at": "near k = (0.25, 0, 0.33)", "valence_spin_splitting_meV": 1, "valence_spin_splitting_coefficient_α_eV_Å": "under 0.05", "conduction_spin_splitting_meV": 0}, "structure": {"cell": {"a": 6.09, "b": 5.777, "c": 7.648, "beta": 100.59}, "sites": [["C", "2a", 0.1799, 0, 0.1992], ["C", "2a", 0.1905, 0.7545, 0.4616], ["C", "2a", 0.247, 0.0295, 0.0191], ["C", "2a", 0.2853, 0.7779, 0.2928], ["H", "2a", -0.0016, 0.9802, 0.174], ["H", "2a", 0.0992, 0.2184, 0.4638], ["H", "2a", 0.2308, 0.6279, 0.2078], ["H", "2a", 0.2291, 0.8507, 0.8009], ["H", "2a", 0.396, 0.2079, 0.3499], ["H", "2a", 0.4192, 0.2536, 0.7659], ["O", "2a", 0.0256, 0.2233, 0.5729], ["O", "2a", 0.1775, 0.8511, 0.9172], ["O", "2a", 0.2334, 0.196, 0.3084], ["O", "2a", 0.3045, 0.7737, 0.6105], ["O", "2a", 0.3478, 0.1965, 0.9775], ["O", "2a", 0.4831, 0.2962, 0.6618]], "relaxed_in": "r²SCAN+rVV10", "starting_structure": "a measured one from the Crystallography Open Database"}, "ground_state": {"method": "r²SCAN+rVV10", "program": "dft", "energy_above_hull_meV_per_atom": 133, "magnetic_order": "none"}, "notes_on_the_results": {"notes": ["Without the coupling, neither edge is a threefold level that lies clear of the other bands, so no split-off energy is given.", "Spins at the valence edge: the band's two branches lie within 1 meV of each other. Near the zone-boundary point k = (0.5, 0, −0.5) they have no splitting that is linear in k, or one with a coefficient under 0.05 eV Å. The fit gives about 0.008, which is too small to be resolved here.", "Spins at the conduction edge: the band's two branches lie within 1 meV of each other. The edge is a valley away from the k-points at which time reversal makes them meet, so it has no linear coefficient.", "The remaining notes are on the crystal's structure and ground state.", "Another structure of this formula, a measured one (COD 2012731) in space group P-1, lies 8 meV per atom below the crystal."]}, "run_times": {"this_property": ["r²SCAN single point (32 atoms, 36 k-points): 17 s on 4 vCPUs (Intel Xeon).", "r²SCAN single point (32 atoms, 150 k-points): 19 s on 16 vCPUs (Intel Xeon).", "r²SCAN single point with band energies, 2 runs (32 atoms, 36 k-points): 5 s (bands at 31 k-points) and 35 s (bands at 101 k-points) on 16 vCPUs.", "r²SCAN single point with band energies (32 atoms, 36 k-points, bands at 10 k-points): 23 s on 4 vCPUs (Intel Xeon).", "r²SCAN+SOC single point with band energies (32 atoms, 36 k-points, with a search for the band edges over many further k-points): 62 s on 16 vCPUs (Intel Xeon).", "Together these used 35 vCPU-minutes."]}}